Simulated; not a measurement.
{"title": "HF breaking the Si–O back bond of (*O)₃SiH, with a second HF as the proton's relay, on α-cristobalite SiO₂(101) with 4.9 Si–H per nm²", "sort": "cleavage of a back bond", "process": "chemical etching, by neutral molecules or atoms in a vacuum, with no ions, light or solvent", "equation": "(*O)₃SiH + HF(g) + HF(g) → (*O)₂SiHF + *OH + HF(g)", "notation": "A star marks an atom that is bound to the rest of the solid, a dot a dangling bond, and (g) one molecule or atom in the gas.", "surface": "α-cristobalite SiO₂(101) with 4.9 Si–H per nm².", "molecules": ["HF, hydrogen fluoride"], "series": [{"series": "A molecule breaks one of a surface atom's bonds (the etchant: HF; the surface: α-cristobalite SiO₂(101) with 4.9 Si–H per nm²; the site: 1; the bond: to *O (a back bond); the atom's end groups: H; the atom's bonds to the solid: 3)", "what_changes": "the proton's relay", "here": "HF"}, {"series": "A molecule breaks one of a surface atom's bonds (the etchant: HF; the proton's relay: HF; the atom's end groups: H; the atom's bonds to the solid: 3; the kind of bond: one to the solid)", "what_changes": "the surface and its site, and where an atom has unlike bonds the one that breaks", "here": "α-cristobalite SiO₂(101) with 4.9 Si–H per nm²; site 1; (*O)₃SiH; bond to *O (a back bond)"}], "method": {"slab": "The slab was cut from the bulk crystal, with two sheets of tetrahedra. Its lowest layers are held at the bulk's places, and their cut bonds are capped with H. Its top was annealed with the learned potential PET-MAD-S 1.6, and r²SCAN+rVV10 then chose among several forms. For this record DFT relaxed all but the 40 held atoms of the slab's 104 (Si₃₂H₁₆O₅₆), in a periodic cell of 12.86 by 12.86 Å at 99° (1.63 nm²) that is 22.5 Å high. The cell's sides and the held atoms' places were set beforehand, with our DFT code, another plane-wave PAW code.", "dft": "Plane-wave PAW DFT in VASP 6.6.1, with a cutoff of 500 eV, the Γ point alone, Gaussian smearing of 0.01 eV and a dipole correction. Each gas is one molecule in a box, at the same cutoff. The PAW datasets are VASP's F_GW_new, H_GW, O_GW_new and Si, whose projectors are applied in real space on slabs. Structures were converged on r²SCAN+rVV10's own forces, to 0.03 eV/Å unless a doubt says otherwise, by our optimiser, in which a learned potential only chooses the next point. Each energy is then a single point from a fresh start, with its total moment held at a whole number. Where a closed shell on a slab had orbitals that polarise easily, or a narrow gap, a start with opposed moments was tried too, and a triplet if that won, if the gap was narrow or, in r²SCAN+rVV10, if one atom had filled and empty levels close together. A molecule with a small gap was tried at other total moments. Other methods began from r²SCAN+rVV10's moments, and on a slab kept an open shell's total. The lowest state is given, and that search can miss a lower one. The values in HSE06-D3(BJ), rev-vdW-DF2 and RPBE are such single points on r²SCAN+rVV10's structures, and not those methods' own minima or saddles. RPBE has no dispersion term, so can put a state that dispersion binds, as it does a large adsorbed molecule, far too high. Short launches in RPBE start each run, seed its spins, and print the charges of r²SCAN+rVV10's orbitals, which they then hold still. Their energies and forces, of which VASP can warn, aren't used. HSE06's exact exchange is on VASP's coarser grid (PRECFOCK = Fast), which by an estimate puts about 1% of such cases off by 0.02 to 0.05 eV, or over 10% of a small value.", "search": "Paths were searched with the potential PET-MAD (PET-MAD-S 1.6, learned from r²SCAN without spin), with D3(BJ) added. From 3 choices of reacting atoms it relaxed 177 poses with the bonds half made, tried to climb from 26 of them to saddles, and drove the bonds from 16 other starts, and found 37 paths, repeats included. 5 of the lowest paths were then tried in DFT. The record gives one that runs downhill from the gas if there is one, and otherwise the lowest, preferring those without side reactions. Each saddle has a negative curvature in DFT, and was followed down on both sides. A lower path, or another reaction altogether, may exist. Any barrier between the gas and the path's start wasn't searched for in DFT. Beside those counts, a second search from 34 new starts, with another learned potential, offered DFT two further paths. The path that is given came from it. The lowest product was also sought by a second search, from new starts. Adsorbed forms were then sought again, by 236 relaxations on PET-MAD, this time also keeping those in which a proton passes to a base. DFT relaxed none of the new forms.", "clusters": "A value “on a cluster” is the slab's in HSE06-D3(BJ), plus the named method's less HSE06-D3(BJ)'s on H8F2O3Si2, which is cut from each structure around the reacting atoms, with H on its 5 cut bonds. A gas is its own cluster. Those runs are PySCF's, all-electron and scalar-relativistic (X2C), with density fitting and no counterpoise correction. The functionals are in x2c-TZVPPall with added diffuse functions, and the VV10 and rVV10 terms are evaluated on densities that were converged without them. CCSD(T) is on restricted Hartree–Fock orbitals in x2c-TZVPPall, with a frozen core, and without the empty natural orbitals that MP2 and HSE06 hardly fill. MP2 adds those orbitals and the step to x2c-QZVPPall with diffuse functions, without extrapolating. Whatever the cluster leaves out, such as most of a molecule's binding by dispersion, stays the hybrid's. As a test of the cut, the change from r²SCAN+rVV10 to HSE06-D3(BJ) in the barrier differs by 0.05 eV between cluster and slab, or 6% of that value. In six steps of deposition, ωB97M-V's values on a cluster lay a mean 0.07 eV (6%) from its values on the whole slab in our DFT code, mostly binding more, and 0.19 eV (25%) for one adsorption.", "zero_point_terms": "They are harmonic, from the vibrations of 10 atoms at and around the reacting bonds, with all the others held. DFT's are from central differences of 0.03 Å, which soften the turning of an X–H, so that a free H₂'s or HF's reads up to about 200i cm⁻¹. "}, "known_errors": ["Where 17 saddles from the same search were set against experiments, mostly for small molecules on silicon and metals, r²SCAN+rVV10's energy from the gas was off by 0.38 eV on average (70% of their mean size), and too low in 16. Against seven measured activation energies of eliminations from silanes, halodisilanes and germanes in the gas, r²SCAN+rVV10 with zero-point terms was off by 0.18 eV on average (8%), and missed our mark on the changes between like reactions (0.28 eV off, or about 100% of their mean size). On those molecules ωB97M-V (7%) and CCSD(T) (5%) met our marks. The highest step of one atom's removal didn't predict the measured activation energies of eight whole etches of Si and SiO₂, and missed our mark. Three of those, all by halogens or their atoms, had a stage for which no path to a stable product was found, and the other five were off by 0.8 eV on average (about 80%). These checks, and any counts of repeated searches, are from calculations in our DFT code, another code. The quickest 26 of 28 steps that were searched afresh in both codes had the same sort of outcome, though in one a search found only a part of the path. Their r²SCAN+rVV10 barriers and other energies differed by a mean 0.018 eV (under 2%), and by at most 0.05 eV but for two reaction energies (0.13 and 0.28 eV), whose searches probably found different products. The other 2 weren't compared.", "In a random 44 steps with a whole barrier, a harder search from another seed moved that by a mean 0.04 eV (3%), and lowered no highest saddle by over 0.05 eV, but in two it found only a barrier 0.3 or 0.5 eV (5 or 48%) higher. Of eight with a partial or stray path, it lowered one by 1.05 eV (75% of those barriers' mean). Of 11 with no barrier, it gave a saddle in one. ", "Energies are electronic ones, extrapolated to no smearing, with no zero-point, thermal or entropy terms and no spin–orbit coupling. They hold for this slab and coverage, and the slab's size wasn't varied for this case.", "A lower adsorbed form may still lie nearby. "], "reacting_bonds": {"mechanism_searched": "The reacting Si atom gains F, and the O atom from which it parts gains H. The proton goes by way of a second HF, which takes it and gives up one of its own.", "site_and_mechanism": "by a relay", "bonds_to_form": ["Si81–F105", "F107–H106", "O85–H108"], "bonds_to_break": ["F105–H106", "F107–H108", "Si81–O85"]}, "outcome": "One saddle was found on the path.", "values": [{"quantity": "barrier", "definition": "The energy of the saddle less that of the adsorbed complex. The path itself starts 0.06 eV above the latter, and no barrier between those two was calculated.", "eV": {"r²SCAN+rVV10": 0.85, "CCSD(T) on a cluster": 1.09, "HSE06-D3(BJ)": 0.96, "rev-vdW-DF2": 0.81, "RPBE": 1.02, "ωB97M-V on a cluster": 0.95}, "agreement": "The slab's 3 methods with dispersion span 0.15 eV, or 18% of r²SCAN+rVV10's value.", "zero_point_term_to_add_eV": {"r²SCAN+rVV10": -0.07}}, {"quantity": "saddle's energy from the gas", "definition": "The energy of the saddle less that of the reactants apart. It's negative where the saddle lies below the gas's level.", "eV": {"r²SCAN+rVV10": 0.07, "CCSD(T) on a cluster": 0.51, "HSE06-D3(BJ)": 0.29, "rev-vdW-DF2": 0.11, "RPBE": 0.76, "ωB97M-V on a cluster": 0.32}, "agreement": "The slab's 3 methods with dispersion agree on the sign, and span 0.22 eV. RPBE, without dispersion, has the same sign as r²SCAN+rVV10.", "zero_point_term_to_add_eV": {"r²SCAN+rVV10": 0.09}}, {"quantity": "reverse barrier", "definition": "The energy of the saddle less that of the path's end.", "eV": {"r²SCAN+rVV10": 0.42, "CCSD(T) on a cluster": 0.68, "HSE06-D3(BJ)": 0.49, "rev-vdW-DF2": 0.28, "RPBE": 0.41, "ωB97M-V on a cluster": 0.56}, "agreement": "The slab's 3 methods with dispersion span 0.21 eV, or 50% of r²SCAN+rVV10's value.", "zero_point_term_to_add_eV": {"r²SCAN+rVV10": -0.09}}, {"quantity": "largest rise", "definition": "Each method's own largest rise from one state to a later one, between the reactants and the products, among the states that it calculated. In r²SCAN+rVV10 it's from the adsorbed complex to the saddle.", "eV": {"r²SCAN+rVV10": 0.85, "CCSD(T) on a cluster": 1.09, "HSE06-D3(BJ)": 0.96, "rev-vdW-DF2": 0.85, "RPBE": 1.02, "ωB97M-V on a cluster": 0.95}, "agreement": "The slab's 3 methods with dispersion span 0.11 eV, or 13% of r²SCAN+rVV10's value.", "zero_point_term_to_add_eV": {"r²SCAN+rVV10": -0.07}}, {"quantity": "adsorption energy", "definition": "The energy of the adsorbed complex less that of the reactants apart. It's negative where the gas binds, before it reacts. Only places near the reacting sites were searched.", "eV": {"r²SCAN+rVV10": -0.78, "CCSD(T) on a cluster": -0.58, "HSE06-D3(BJ)": -0.67, "rev-vdW-DF2": -0.7, "RPBE": -0.26, "ωB97M-V on a cluster": -0.63}, "agreement": "The slab's 3 methods with dispersion agree on the sign, and span 0.11 eV, or 14% of r²SCAN+rVV10's value. RPBE, without dispersion, has the same sign as r²SCAN+rVV10.", "zero_point_term_to_add_eV": {"r²SCAN+rVV10": 0.15}}, {"quantity": "reaction energy", "definition": "The energy of the products apart less that of the reactants apart. It's negative where the step releases energy. The surface after was relaxed from this path's end, and may not be in its lowest form.", "eV": {"r²SCAN+rVV10": 0.02, "CCSD(T) on a cluster": 0.14, "HSE06-D3(BJ)": 0.14, "rev-vdW-DF2": 0.15, "RPBE": 0.51, "ωB97M-V on a cluster": 0.09}, "agreement": "The slab's 3 methods with dispersion agree on the sign, and span 0.13 eV.", "zero_point_term_to_add_eV": {"r²SCAN+rVV10": 0.1}}, {"quantity": "reaction energy to the lowest product found", "definition": "The same equation's energy, to the lowest product of a separate search over sites and conformers, which a learned potential proposed and DFT relaxed. No path to that product was calculated. This case's series take this value. Its route or site: by a relay. In it O57 is bonded to H108 and Si53; Si81 is bonded to H101, F105, O78 and O85; F105 is bonded to Si81; H108 is bonded to O57.", "eV": {"r²SCAN+rVV10": -0.46, "HSE06-D3(BJ)": -0.32, "rev-vdW-DF2": -0.38, "RPBE": -0.11}, "agreement": "The slab's 3 methods with dispersion agree on the sign, and span 0.14 eV, or 30% of r²SCAN+rVV10's value. RPBE, without dispersion, has the same sign as r²SCAN+rVV10."}, {"quantity": "reaction energy before anything leaves", "definition": "The energy of the path's end less that of the reactants apart.", "eV": {"r²SCAN+rVV10": -0.34, "CCSD(T) on a cluster": -0.17, "HSE06-D3(BJ)": -0.2, "rev-vdW-DF2": -0.17, "RPBE": 0.36, "ωB97M-V on a cluster": -0.24}, "agreement": "The slab's 3 methods with dispersion agree on the sign, and span 0.17 eV, or 50% of r²SCAN+rVV10's value. RPBE, without dispersion, has the opposite sign to r²SCAN+rVV10.", "zero_point_term_to_add_eV": {"r²SCAN+rVV10": 0.18}}, {"quantity": "desorption energy of what leaves", "definition": "The energy of the products apart less that of the path's end. It includes the surface's relaxation afterwards, and no barrier to it was searched for. In r²SCAN+rVV10 its surface after the step lies 0.48 eV above the lowest product found, so a better way to the gas may need up to that much less.", "eV": {"r²SCAN+rVV10": 0.36, "CCSD(T) on a cluster": 0.31, "HSE06-D3(BJ)": 0.33, "rev-vdW-DF2": 0.32, "RPBE": 0.16, "ωB97M-V on a cluster": 0.33}, "agreement": "The slab's 3 methods with dispersion agree on the sign, and span 0.04 eV, or 11% of r²SCAN+rVV10's value. RPBE, without dispersion, has the same sign as r²SCAN+rVV10.", "zero_point_term_to_add_eV": {"r²SCAN+rVV10": -0.08}}], "rate_constants": {"about": "log₁₀ of rates in s⁻¹ over one saddle at one site, by harmonic transition-state theory. Each takes its method's energies, and r²SCAN+rVV10's quantum vibrations of the atoms that the zero-point terms cover, with those under 50 cm⁻¹ raised to that. The spread is that of the methods with dispersion. It isn't the whole error, since tunnelling, other paths, anharmonic motion and the other atoms' entropy are left out. None is given where a barrier is too low for the theory, or from a molecule that the method binds by under 3kT. They haven't been checked against measurements, and aren't rates of growth or etching.", "tables": [{"of": "From the adsorbed complex over the saddle. The molecule can desorb instead, so this doesn't rank gases by how readily they react.", "rates": [{"celsius": 25, "log10_per_second": {"r²SCAN+rVV10": -1.8, "CCSD(T) on a cluster": -5.8, "HSE06-D3(BJ)": -3.5, "rev-vdW-DF2": -1.0, "RPBE": -4.7, "ωB97M-V on a cluster": -3.4}, "spread_in_decades": 4.8}, {"celsius": 250, "log10_per_second": {"r²SCAN+rVV10": 3.7, "CCSD(T) on a cluster": 1.4, "HSE06-D3(BJ)": 2.7, "rev-vdW-DF2": 4.1, "RPBE": null, "ωB97M-V on a cluster": 2.8}, "spread_in_decades": 2.7}, {"celsius": 600, "log10_per_second": {"r²SCAN+rVV10": 6.5, "CCSD(T) on a cluster": 5.1, "HSE06-D3(BJ)": 5.9, "rev-vdW-DF2": 6.8, "RPBE": null, "ωB97M-V on a cluster": 6.0}, "spread_in_decades": 1.7}]}, {"of": "Backwards from the path's end over the saddle. The molecule can desorb instead, so this doesn't rank gases by how readily they react.", "rates": [{"celsius": 25, "log10_per_second": {"r²SCAN+rVV10": 6.6, "CCSD(T) on a cluster": 2.1, "HSE06-D3(BJ)": 5.4, "rev-vdW-DF2": 8.8, "RPBE": null, "ωB97M-V on a cluster": 4.2}, "spread_in_decades": 6.7}, {"celsius": 250, "log10_per_second": {"r²SCAN+rVV10": 8.6, "CCSD(T) on a cluster": 6.1, "HSE06-D3(BJ)": 8.0, "rev-vdW-DF2": 9.9, "RPBE": null, "ωB97M-V on a cluster": 7.3}, "spread_in_decades": 3.8}, {"celsius": 600, "log10_per_second": {"r²SCAN+rVV10": 9.7, "CCSD(T) on a cluster": 8.2, "HSE06-D3(BJ)": 9.3, "rev-vdW-DF2": 10.5, "RPBE": null, "ωB97M-V on a cluster": 8.9}, "spread_in_decades": 2.3}]}]}, "states": {"about": "All of these are r²SCAN+rVV10's, unless a key names another method. An atom's number is its place in the cell, and a bonded neighbour is any atom within about 1.3 times the sum of the covalent radii, which at a saddle can be a mere contact. Energies count from the surface before the step, with any arriving gas far away. An imaginary wavenumber is from DFT's curvature along a direction that the optimiser's model gave, so its size is roughly a lower limit. Stiff vibrations are the harmonic ones above 1300 cm⁻¹, of the atoms around the reacting bonds alone. A slab's gap and edges are those of the whole thin slab at its k-points, surface states and underside included, so they aren't the material's own. Where a molecule has no bound empty level, its LUMO is a state of its box. The dipole is the whole cell's, and is positive where its positive end is on top. Bader's charges are from VASP's smooth valence density, in basins that critic2 found, and in tests lay up to 0.23 e from those of our DFT code (about 6% of Si's, and 10% of H's). ", "in_order": [{"state": "the surface before the step", "is": "a minimum", "lengths_Å": {"Si81–O85": 1.62}, "stiff_vibrations_per_cm": [2307], "bonded_neighbours_Å": {"Si81": "H101 1.47, O85 1.62, O78 1.62, O57 1.63", "O85": "Si61 1.61, Si81 1.62"}, "bader_charges_e": {"Si81": 3.11, "O85": -1.62}, "gap_eV": {"r²SCAN+rVV10": 7.39, "HSE06-D3(BJ)": 8.43}, "band_edges_from_the_vacuum_eV": {"r²SCAN+rVV10": {"highest_filled": -8.13, "lowest_empty": -0.74}, "HSE06-D3(BJ)": {"highest_filled": -8.94, "lowest_empty": -0.51}}, "dipole_e_Å": 0.07, "angles_deg": {"Si81–O85–Si61": 140}}, {"state": "the first arriving gas", "is": "a molecule of HF", "lengths_Å": {"F105–H106": 0.92}, "stiff_vibrations_per_cm": [4055], "bonded_neighbours_Å": {"F105": "H106 0.92", "H106": "F105 0.92"}, "bader_charges_e": {"F105": -0.77, "H106": 0.77}, "homo_lumo_gap_eV": {"r²SCAN+rVV10": 9.72, "HSE06-D3(BJ)": 10.73}}, {"state": "the second arriving gas", "is": "a molecule of HF", "lengths_Å": {"F107–H108": 0.92}, "stiff_vibrations_per_cm": [4055], "bonded_neighbours_Å": {"F107": "H108 0.92", "H108": "F107 0.92"}, "bader_charges_e": {"F107": -0.77, "H108": 0.77}, "homo_lumo_gap_eV": {"r²SCAN+rVV10": 9.72, "HSE06-D3(BJ)": 10.73}}, {"state": "the adsorbed complex", "is": "a minimum off the path, the lowest that was found with the gas whole, which may lie at another site", "energy_eV": -0.78, "lengths_Å": {"F107–H106": 1.64, "F105–H106": 0.94, "F107–H108": 0.96, "H108–O85": 1.6, "H108–Si61": 2.65}, "stiff_vibrations_per_cm": [2310, 3260, 3624], "bonded_neighbours_Å": {"Si61": "O65 1.60, O72 1.61, O45 1.61, O85 1.65", "O85": "Si61 1.65, Si81 1.65", "F105": "H106 0.94", "H106": "F105 0.94", "F107": "H108 0.96", "H108": "F107 0.96"}, "bader_charges_e": {"Si61": 3.25, "O85": -1.61, "F105": -0.8, "H106": 0.77, "F107": -0.81, "H108": 0.78, "sum over the atoms from the gas": -0.06}, "gap_eV": {"r²SCAN+rVV10": 7.35, "HSE06-D3(BJ)": 8.54}, "dipole_e_Å": -0.2}, {"state": "the path's start", "is": "a minimum", "energy_eV": -0.72, "lengths_Å": {"Si81–F105": 3.5, "F107–H106": 1.67, "O85–H108": 1.62, "F105–H106": 0.94, "F107–H108": 0.96, "Si81–O85": 1.65}}, {"state": "the saddle", "is": "a saddle", "energy_eV": 0.07, "lengths_Å": {"Si81–F105": 1.94, "F107–H106": 1.11, "O85–H108": 1.1, "F105–H106": 1.17, "F107–H108": 1.29, "Si81–O85": 1.77}, "angles_deg": {"H106–F105–Si81": 117, "O85–Si81–F105": 83, "F105–H106–F107": 158, "H108–F107–H106": 81, "F107–H108–O85": 168, "Si81–O85–H108": 113}, "imaginary_wavenumber_per_cm": 398, "stiff_vibrations_per_cm": [1428, 1731, 2166, 2270], "bonded_neighbours_Å": {"Si81": "H101 1.47, O78 1.62, O57 1.67, O85 1.77, F105 1.94", "O85": "H108 1.10, Si61 1.69, Si81 1.77", "F105": "H106 1.17, Si81 1.94", "H106": "F107 1.11, F105 1.17", "F107": "H106 1.11", "H108": "O85 1.10"}, "bader_charges_e": {"Si81": 3.1, "O85": -1.56, "F105": -0.82, "H106": 0.75, "F107": -0.76, "H108": 0.7}, "gap_eV": {"r²SCAN+rVV10": 7.04, "HSE06-D3(BJ)": 8.13}, "dipole_e_Å": -0.15}, {"state": "the path's end", "is": "a minimum", "energy_eV": -0.34, "lengths_Å": {"Si81–F105": 1.61, "F107–H106": 0.94, "O85–H108": 0.97, "F105–H106": 1.72, "F107–H108": 1.8, "Si81–O85": 2.74}, "stiff_vibrations_per_cm": [2363, 3632, 3777], "bonded_neighbours_Å": {"Si81": "H101 1.46, O57 1.60, O78 1.62, F105 1.61", "O85": "H108 0.97, Si61 1.61", "F105": "Si81 1.61", "H106": "F107 0.94", "F107": "H106 0.94", "H108": "O85 0.97"}, "bader_charges_e": {"Si81": 3.11, "O85": -1.48, "F105": -0.85, "H106": 0.85, "F107": -0.85, "H108": 0.69}, "gap_eV": {"r²SCAN+rVV10": 7.28, "HSE06-D3(BJ)": 8.18}, "dipole_e_Å": 0.04}, {"state": "the surface after the step", "is": "a minimum", "lengths_Å": {"Si81–F105": 1.59, "O85–H108": 0.96, "Si81–O85": 2.73}, "stiff_vibrations_per_cm": [2353, 3858], "bonded_neighbours_Å": {"Si81": "H101 1.46, F105 1.59, O57 1.61, O78 1.62", "O85": "H108 0.96, Si61 1.61", "F105": "Si81 1.59", "H108": "O85 0.96"}, "bader_charges_e": {"Si81": 3.11, "O85": -1.47, "F105": -0.85, "H108": 0.68}, "gap_eV": {"r²SCAN+rVV10": 7.25, "HSE06-D3(BJ)": 8.08}, "band_edges_from_the_vacuum_eV": {"r²SCAN+rVV10": {"highest_filled": -7.96, "lowest_empty": -0.71}, "HSE06-D3(BJ)": {"highest_filled": -8.73, "lowest_empty": -0.65}}, "dipole_e_Å": 0.1}, {"state": "the leaving gas", "is": "a molecule of HF", "lengths_Å": {"F107–H106": 0.92}, "stiff_vibrations_per_cm": [4053], "bonded_neighbours_Å": {"H106": "F107 0.92", "F107": "H106 0.92"}, "bader_charges_e": {"H106": 0.76, "F107": -0.76}, "homo_lumo_gap_eV": {"r²SCAN+rVV10": 9.72, "HSE06-D3(BJ)": 10.73}}]}, "structures": {"about": "Positions in Å of the reacting groups and the atoms that hold them, with the vacuum along +z. The minima and saddles are r²SCAN+rVV10's. The slab is periodic in its plane, so two bonded atoms may be printed a cell apart.", "the path's start": "O57 5.39 11.11 11.71; Si61 7.46 14.01 11.80; O78 3.87 13.12 12.37; Si81 5.16 12.27 12.82; O85 6.45 13.29 12.88; H101 5.00 11.72 14.16; F105 3.71 14.36 15.22; H106 4.62 14.58 15.26; F107 6.27 14.72 15.01; H108 6.41 14.16 14.24", "the saddle": "O57 5.56 11.38 11.64; Si61 7.47 14.02 11.78; O78 3.80 13.01 12.42; Si81 5.10 12.23 13.01; O85 6.47 13.34 12.96; H101 5.07 11.10 13.94; F105 4.71 13.16 14.66; H106 5.43 14.04 14.96; F107 6.31 14.71 14.88; H108 6.51 14.01 13.82", "the path's end": "O57 5.39 11.04 11.79; Si61 7.55 14.05 11.76; O78 3.73 12.94 12.48; Si81 4.51 11.62 13.00; O85 6.58 13.40 12.87; H101 3.56 10.59 13.43; F105 5.25 11.88 14.40; H106 6.19 12.85 15.46; F107 6.84 13.51 15.59; H108 6.83 13.57 13.79"}, "run_times": ["search for the lowest product with the learned potential PET-MAD and D3(BJ), 2 runs (106 to 108 atoms): 271 to 379 s each on 16 vCPUs (AMD EPYC, Intel Xeon).", "search for the step's paths with the learned potential PET-MAD and D3(BJ) (108 atoms): 3,268 s on 16 vCPUs (AMD EPYC).", "starts for a second search with the learned potential PET-MAD and D3(BJ) (108 atoms): 322 s on 8 vCPUs (AMD EPYC).", "searches for saddles and their ends with a learned potential, and not DFT (108 atoms): 25 s on one shared H100.", "single points on a second search's paths with the learned potential PET-MAD and D3(BJ) (108 atoms): 148 s on 4 vCPUs (AMD EPYC).", "first guesses at the step's saddles with the learned potential PET-MAD and D3(BJ) (106 atoms): 231 s on 16 vCPUs (Intel Xeon).", "relaxations with a learned potential, and not DFT (106 atoms): 46 s on one shared H100.", "checks of the proposed structures with the learned potential PET-MAD and D3(BJ) (106 atoms): 21 s on 8 vCPUs (AMD EPYC).", "search for adsorbed complexes with the learned potential PET-MAD and D3(BJ), 2 runs (108 atoms): 292 to 358 s each on 16 vCPUs (Intel Xeon).", "single points of a molecule or a capped cluster in HSE06-D3(BJ), ωB97M-V, r²SCAN+rVV10, in a triple-zeta basis, in PySCF, 7 runs (2 to 15 atoms): 9 to 107 s each on 8 vCPUs (AMD EPYC).", "CCSD(T) of a molecule or a capped cluster in a triple-zeta basis, with MP2 in a quadruple-zeta one, in PySCF, 4 runs (2 to 13 atoms): 5 to 138 s each on 8 vCPUs (AMD EPYC).", "CCSD(T) of a molecule or a capped cluster in a triple-zeta basis, with MP2 in a quadruple-zeta one, in PySCF, 3 runs (15 atoms): 203 to 292 s each on 16 vCPUs (AMD EPYC)."]}